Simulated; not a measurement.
{"material": "amorphous B₄₅N₄₀H₁₀C₅ at 2.497 g/cm³", "nominal_atomic_percent": {"B": 45.0, "C": 5.0, "H": 10.0, "N": 40.0}, "how_its_cells_were_made": "Learned potentials (NEPs) cooled 6 melts of about 108 atoms (starting temperature 3800 to 4000 K) at 8.3 to 35 K/ps, at the stated density. Of several coolings of each, the amorphous one of lowest energy was annealed by the learned potential PET-MAD. The amorphous ones were 6 from NEP89. VASP, in r²SCAN+rVV10 without spin, then relaxed each glass's atoms at 0 K. Springs hindered gas molecules from forming while it was hot. The density is an input. So fast a quench leaves far more dangling bonds than a real film has, and the composition may really crystallise or unmix.", "cells": 6, "density": {"method": "It's an input.", "g_per_cm3": 2.5}, "pressure": {"method": "The static pressure at that density, in r²SCAN+rVV10 by our DFT code.", "known_error": "It was within 1.5 GPa of VASP's in 19 films. It depends on the quench, and isn't a prediction of a deposited film's stress.", "gpa": 2.2}, "thermal_conductivity": {"method": "Calculated by the harmonic theory of Allen and Feldman, in r²SCAN+rVV10 without spin, by our plane-wave PAW DFT code. That relaxed each cell's atoms again at its volume, to 0.003 eV/Å, and found its force constants by perturbation theory, at 500 eV and the k-point (¼, ¼, ¼). They were interpolated to 4×4×4 wavevectors, with the long-ranged forces of the Born charges. A mode's diffusivity sums its couplings to the others by the heat flux, and we gave that sum's delta function a Gaussian's standard deviation of 2.3 to 2.4 meV, which is four spacings of the lower half of the modes. The modes have Bose–Einstein statistics, and the structure is frozen at every temperature. Anharmonicity, the long free paths of sound waves, any electrons' heat and a film's interfaces are left out.", "known_error": "It failed its check, and can read far too low. For 17 films of silicon nitride, silicon and carbon at room temperature, it gave a median 0.7 of the measured value, and 0.4 to 1.0 for eight in ten. It told them apart no better than one constant does. Hydrogenated silicon came out at a third of the measured value, and a bulk diamond-like carbon at under a tenth. Three carbon films read 0.8 to 1.5 at room temperature, and 0.4 to 0.9 at 100 K.", "numerical_tests": "In tests on ten networks' cells, more k-points moved the value at 300 K by 1% or less, and the Born charges' forces by up to 3%. Twice the atoms raised silicon's by 11%. VASP's force constants, with our own sum, agreed within about 1% in one cell.", "cautions": ["Some of these results are doubtful; see the notes after them."], "at_300_k_w_per_m_k": 1.64, "its_standard_error_over_the_cells": 0.02, "by_cell_at_300_k_w_per_m_k": {"1": 1.67, "2": 1.59, "3": 1.59, "4": 1.64, "5": 1.67, "6": 1.71}, "thermal_diffusivity_at_300_k_mm2_per_s": 0.749, "by_temperature_w_per_m_k": {"100 K": 0.433, "150 K": 0.771, "200 K": 1.1, "250 K": 1.39, "300 K": 1.64, "400 K": 2.02, "500 K": 2.27, "600 K": 2.44}, "notes_on_the_results": {"cautions": ["In every cell, halving or doubling the Gaussian changes the value at 100 K by 17 to 26%."]}}, "minimum_thermal_conductivity": {"method": "Cahill and Pohl's formula, for comparison, with the speeds of sound from Voigt's averages of VASP's r²SCAN+rVV10 elastic constants. For those a learned potential proposed how the ions follow a strain.", "known_error": "For 17 films, the value at 300 K was a median 0.75 of the measured one, and 0.55 to 1.5 for eight in ten. It told them apart no better than one constant does.", "longitudinal_and_transverse_speeds_km_per_s": [11.5, 6.66], "at_300_k_w_per_m_k": 1.9, "at_high_temperature_w_per_m_k": 3.6}, "thermodynamics": {"method": "Our harmonic sums over the same r²SCAN+rVV10 modes of our DFT code, at constant volume.", "known_error": "They weren't checked against measurements. They leave out anharmonicity, expansion, the glass transition and the configurational entropy.", "heat_capacity_j_per_g_k": {"100 K": 0.145, "150 K": 0.316, "200 K": 0.507, "250 K": 0.698, "300 K": 0.878, "400 K": 1.18, "500 K": 1.41, "600 K": 1.58}, "vibrational_entropy_at_300_k_j_per_k_and_mole_of_atoms": 6.06, "zero_point_energy_mev_per_atom": 162.0}, "vibrations": {"method": "Our sums over the same harmonic r²SCAN+rVV10 modes and Allen–Feldman diffusivities of our DFT code, with the cells pooled. A participation ratio is 1 where all atoms share a mode's energy equally.", "known_error": "They weren't checked against measurements. In four cells of various glasses, VASP's wavenumbers agreed within about 5 cm⁻¹ (root mean square). So small a cell describes the lowest band poorly, and overstates a localised mode's participation ratio.", "columns": ["per cent of the modes", "their mean diffusivity in mm²/s", "per cent of the conductivity at 300 K", "their mean participation ratio at Γ", "per cent of the infrared intensity at Γ, by the Born charges of every cell"], "by_wavenumber_per_cm": {"0 to 200": [3.3, 1.732, 18.9, 0.37, 0.4], "200 to 400": [12.8, 0.833, 30.4, 0.42, 1.4], "400 to 600": [17.2, 0.708, 26.1, 0.48, 3.4], "600 to 800": [18.2, 0.611, 16.3, 0.45, 7.9], "800 to 1000": [13.3, 0.447, 5.3, 0.34, 13.5], "1000 to 1200": [15.0, 0.264, 2.0, 0.31, 28.9], "1200 to 1400": [12.4, 0.25, 0.9, 0.25, 30.0], "1400 to 1600": [4.1, 0.174, 0.1, 0.11, 8.5], "1600 to 1800": [0.2, 0.017, 0.0, 0.02, 0.4], "1800 to 2000": [0.1, 0.003, 0.0, 0.01, 0.3], "2000 to 2200": [0.3, 0.011, 0.0, 0.01, 1.3], "2200 to 2400": [0.1, 0.002, 0.0, 0.01, 0.3], "2600 to 2800": [0.3, 0.002, 0.0, 0.01, 0.6], "2800 to 3000": [0.2, 0.007, 0.0, 0.01, 0.7], "3000 to 3200": [0.8, 0.001, 0.0, 0.01, 0.7], "3200 to 3400": [0.8, 0.001, 0.0, 0.01, 0.9], "3400 to 3600": [0.7, 0.001, 0.0, 0.01, 0.8], "3600 to 3800": [0.1, 0.0, 0.0, 0.01, 0.0]}}, "dielectric_response": {"method": "Perturbation theory in r²SCAN+rVV10 by our DFT code, on a shifted 2×2×2 mesh, with the ions' part from the harmonic modes at Γ. One soft mode can dominate that part in a cell, so these are medians over every cell.", "known_error": "These weren't checked against measurements, and defect levels in a quenched cell's gap can inflate them. In 16 cells the electronic constant was a median 7% above that of a method in VASP, and the static one 11%.", "electronic_dielectric_constant": 4.89, "static_dielectric_constant": 8.31, "mean_born_charges_e": {"B": 2.03, "C": -1.09, "H": 0.07, "N": -2.14}}, "run_times": ["r²SCAN+rVV10 relaxation, perturbation theory with a field and Allen–Feldman sums in our DFT code, 6 runs (107 to 110 atoms): 389 to 506 s each on 16 vCPUs (AMD EPYC)."]}